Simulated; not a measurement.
{"material": "amorphous Al₅₃Si₂₉B₁₈ oxide", "nominal_atomic_percent": {"Al": 20.04, "B": 6.81, "O": 62.19, "Si": 10.96}, "how_its_cells_were_made": "The learned potential PET-MAD-S 1.6 cooled 6 melts of about 100 atoms (starting temperature 3900 to 4400 K) at 110 to 120 K/ps, with its pressure corrected to DFT's, to 45% of their starting temperature, and then to 300 K in a few ps. VASP, in r²SCAN+rVV10 without spin, then relaxed each glass's atoms and volume at 0 K. Springs kept the hot anions from pairing. So fast a quench leaves more disorder than a real glass has, and the composition may really crystallise or unmix.", "cell": "Number 3 of 6. One cell's values scatter about the glass's.", "atoms_in_the_cell": {"Al": 20, "B": 6, "O": 61, "Si": 11}, "structure": {"method": "A learned potential's quench, last relaxed in r²SCAN+rVV10 by our DFT code.", "cubic_cell_side_angstrom": 10.395, "positions_angstrom": {"Al": [[7.09, 0.61, 4.41], [0.05, 4.37, 2.32], [2.78, 3.44, 3.66], [7.82, 0.58, 9.27], [9.9, 6.23, 7.72], [4.51, 6.23, 4.52], [9.77, 6.9, 2.16], [5.73, 3.3, 5.11], [3.6, 0.56, 1.75], [2.74, 3.03, 0.97], [7.93, 3.02, 2.56], [5.76, 8.91, 10.15], [0.83, 6.59, 10.07], [6.88, 0.04, 1.88], [5.33, 2.73, 1.97], [3.65, 8.31, 6.49], [3.09, 2.27, 6.25], [1.29, 3.63, 8.78], [0.73, 0.84, 0.03], [4.36, 3.32, 8.53]], "B": [[5.99, 8.52, 3.84], [9.31, 3.03, 10.35], [9.63, 9.5, 1.66], [4.68, 5.4, 6.73], [8.39, 8.72, 3.8], [4.44, 5.08, 2.19]], "O": [[9.03, 3.66, 3.79], [5.42, 5.05, 5.45], [10.35, 7.69, 8.81], [7.68, 1.3, 2.89], [5.95, 3.31, 9.14], [7.33, 3.37, 5.88], [8.2, 6.25, 7.96], [5.57, 5.74, 7.8], [6.82, 3.47, 1.18], [4.03, 9.48, 10.31], [10.22, 8.34, 1.3], [9.94, 1.5, 5.88], [8.42, 9.35, 2.46], [2.54, 8.6, 5.21], [4.3, 1.72, 7.53], [2.33, 1.27, 0.66], [0.03, 9.48, 6.82], [1.4, 3.2, 4.74], [8.75, 4.24, 9.75], [6.7, 5.7, 10.14], [0.13, 5.78, 3.5], [5.98, 1.32, 5.56], [4.25, 4.16, 1.2], [3.96, 2.99, 4.93], [1.53, 2.75, 7.23], [3.61, 2.29, 2.49], [3.91, 6.57, 6.18], [4.89, 7.81, 3.97], [0.62, 10.1, 4.26], [2.55, 0.79, 5.53], [3.62, 5.15, 3.32], [8.5, 9.95, 4.9], [6.11, 7.94, 1.16], [7.23, 8.02, 4.12], [7.05, 10.07, 0.15], [6.69, 0.57, 7.99], [1.65, 3.72, 2.18], [3.85, 4.28, 7.19], [2.86, 3.41, 9.58], [5.59, 5.78, 2.27], [8.13, 6.31, 1.93], [6.04, 9.88, 3.45], [8.39, 5.79, 5.1], [0.17, 6.69, 6.18], [5.34, 1.01, 1.45], [9.4, 3.2, 1.42], [1.4, 9.83, 9.35], [9.81, 4.02, 6.33], [6.2, 3.22, 3.43], [0.72, 5.3, 8.74], [6.33, 8.01, 8.81], [0.24, 2.55, 9.81], [2.98, 8.34, 8.07], [4.9, 9.56, 6.59], [8.17, 2.13, 10.0], [2.93, 10.04, 3.01], [0.2, 5.74, 1.06], [9.44, 10.35, 9.03], [10.02, 0.32, 1.26], [2.27, 7.47, 0.02], [9.54, 7.88, 3.9]], "Si": [[2.78, 8.73, 9.57], [2.27, 9.98, 4.48], [10.03, 10.33, 5.48], [0.07, 9.28, 8.42], [6.73, 6.48, 8.57], [9.81, 6.52, 4.8], [7.21, 3.72, 10.01], [8.52, 4.19, 5.28], [0.46, 2.84, 5.96], [6.7, 6.46, 1.27], [5.46, 0.6, 6.97]]}}, "density": {"method": "The volume that VASP's r²SCAN+rVV10 gave after the learned potential's quench.", "known_error": "It was 4% from the measured density (root mean square) in 45 oxide glasses and dense films.", "g_per_cm3": 2.79}, "thermal_conductivity": {"method": "Calculated by the harmonic theory of Allen and Feldman, in r²SCAN+rVV10 without spin, by our plane-wave PAW DFT code. That relaxed the cell's atoms again at its volume, to 0.003 eV/Å, and found its force constants by perturbation theory, at 500 eV and Γ. They were interpolated to 4×4×4 wavevectors, with the long-ranged forces of the Born charges. A mode's diffusivity sums its couplings to the others by the heat flux, and we gave that sum's delta function a Gaussian's standard deviation of 1.7 meV, which is four spacings of the lower half of the modes. The modes have Bose–Einstein statistics, and the structure is frozen at every temperature. Anharmonicity, the long free paths of sound waves, any electrons' heat and a film's interfaces are left out.", "known_error": "It usually reads low, and it failed its check on films. For about 55 bulk oxide glasses at room temperature, it gave a median 0.8 of the measured value, and 0.65 to 1.1 for eight in ten. About a quarter of those were measured as diffusivities, which we multiplied by our own heat capacities. For 19 oxide and nitride films the median was 0.8 too, but that range was 0.5 to 1.6, and it predicted the changes between one laboratory's films no better than assuming none. In–Zn and In–Ga–Zn oxides read 0.45 to 0.75, and no oxide of Hf or Zr could be checked. Other temperatures are nearly unchecked, and the cold values can be much lower still, as Si₃N₄'s was at 100 K.", "cautions": ["Some of these results are doubtful; see the notes after them."], "at_300_k_w_per_m_k": 1.11, "along_x_y_and_z_at_300_k_w_per_m_k": [1.17, 1.07, 1.1], "by_temperature_w_per_m_k": {"100 K": 0.473, "150 K": 0.709, "200 K": 0.886, "250 K": 1.02, "300 K": 1.11, "400 K": 1.24, "500 K": 1.32, "600 K": 1.36}, "notes_on_the_results": {"cautions": ["In this cell, some interpolated modes away from Γ are imaginary, and are left out."]}}, "dielectric_response": {"method": "Perturbation theory in r²SCAN+rVV10 by our DFT code, on a shifted 2×2×2 mesh, with the ions' part from the harmonic modes at Γ. One soft mode can dominate that part in a cell.", "known_error": "These weren't themselves checked against measurements. In 356 oxide cells both constants were a median 2% above those of a method in VASP, whose static constant erred by about 25% against measured oxides. That one was 1.6 to 1.8 times too high for five of nine films with much La or Zr, and only 0.4 to 0.6 of the four highest measured constants, those of Nb₂O₅, SrTa₂O₆, LaLuO₃ and a bismuth borate.", "electronic_dielectric_constant": 2.57, "static_dielectric_constant": 8.48, "mean_born_charges_e": {"Al": 2.8, "B": 2.28, "O": -1.72, "Si": 3.21}}, "run_times": ["r²SCAN+rVV10 relaxation, perturbation theory with a field and Allen–Feldman sums in our DFT code (98 atoms): 286 s on 16 vCPUs (AMD EPYC)."]}